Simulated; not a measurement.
{"formula": "NaCa2IO6", "space_group": "P2_1/c", "property": "point defect", "of": {"defect": "Ca on Na's site"}, "method": {"name": "HSE06 supercell at one k-point, with the atoms held where r²SCAN left them after a search in PBEsol, and corrected for its size", "program": "VASP 6.6.1, with our DFT code for the band gap and the permittivities, and pydefect 0.10.1 for the correction"}, "notes": ["Charges from +1 to −1 were calculated, in a supercell of 80 atoms whose images lie 11.0 Å apart. There, at one mean-value k-point, away from Γ, VASP relaxed twelve defect structures with PBEsol, and then, with r²SCAN, the best at each charge that the defect held. A relaxation stops, often at its first step in the second functional, once it is predicted to gain under 4 meV more in the first or 8 meV in the second, and that gain is counted. One that runs out of steps may have up to 50 meV left. The size correction (after Kumagai and Oba) uses a static permittivity of 8.8 to 12.4 by axis.", "This Ca has its usual valence at a charge of +1, so at −1 the last electrons may be trapped on the host's atoms beside it. Only the nearest neighbours are listed, so longer bonds may be left out.", "The remaining notes are on the crystal's structure and ground state.", "The gap in r²SCAN is typically 20 to 30% too narrow, by our tests."], "caution": "Some of these results are doubtful; see the notes after them.", "values": {"host_band_gap_eV": 4.89, "stable_charges": null, "transition_levels": [{"charges": "+1/-1", "above_valence_band_eV": null, "below_conduction_band_eV": null}]}, "structure": {"cell": {"a": 5.517, "b": 5.797, "c": 9.566, "beta": 124.07}, "sites": [["Na", "2a", 0, 0, 0], ["Ca", "4e", 0.2246, 0.0593, 0.7436], ["I", "2d", 0.5, 0, 0.5], ["O", "4e", 0.1769, 0.1749, 0.4543], ["O", "4e", 0.2636, 0.7333, 0.4276], ["O", "4e", 0.3933, 0.0565, 0.2789]], "relaxed_in": "r²SCAN", "starting_structure": "a calculated one from the Materials Project"}, "ground_state": {"method": "r²SCAN", "program": "our DFT code", "energy_above_hull_meV_per_atom": 0, "magnetic_order": "none"}, "notes_on_the_results": {"notes": ["VASP then ran HSE06 on two of the defect's structures and on the perfect cell, with the atoms held. Those are the states that were stable in r²SCAN or might become so, and the hybrid hasn't tested any other charge. The valence-band top is the perfect cell's highest level, moved by r²SCAN's step from its k-point to the true top, and the gap of 4.9 eV is HSE06's by our DFT code. These values leave out spin–orbit coupling, which hardly changes the ground state's gap.", "The study in r²SCAN has these doubts. At a charge of −1, but for the move of the conduction-band bottom to HSE06's, electrons are bound hardly more deeply than in the perfect crystal, if at all, and may lie on the host. So that charge isn't counted. Whether a charge more negative than 0 is stable isn't known, since that turns on an energy that this method can't give. The hybrid ran only on its structures, so a level beside a charge of −1 isn't settled here either.", "As the Fermi level rises through the gap, the defect's charge seems to go from +1 to −1. (+1/−1) isn't settled: at a charge of 0, the search for a trapped electron found only one that has at most a quarter of its orbital on any one atom, and whose depth this method can't give. Such a carrier can still be a small polaron that one atom shares with its neighbours. By r²SCAN or r²SCAN+rVV10, with the self-interaction taken out, most that we examined had over two thirds of their orbital on seven atoms. Whatever that state's energy, the charges +1 and −1 cross 4.30 eV above the valence-band top and 0.59 eV below the conduction-band bottom, so the donor level is at least that deep. The charge of −1 may not be stable at all, since the state at a charge of 0 may lie lower.", "Counting from the valence-band top, the study from r²SCAN's energies, in the same gap, has (+1/−1) unsettled at 4.19 eV. Not all of that study's levels are settled.", "At a charge of +1, it has 6 O at 2.26 to 2.31 Å, where Na had 6 O at 2.27 to 2.36 Å. At a charge of −1, it has 6 O at 2.15 to 2.34 Å, where Na had 6 O at 2.27 to 2.36 Å.", "HSE06 often makes so wide a gap too narrow, by a few tenths of an eV or, in the widest, by over 2 eV, so levels may lie further from one edge or both than is given, and one just inside the true gap may be missed."], "on_the_method": {"known_error": "This sort of defect wasn't checked systematically, but donors' levels deeper than 0.1 eV were 0.3 eV from measured ones on average, and anion vacancies' 0.5 eV."}}, "run_times": {"this_property": ["Our DFT code, r²SCAN single point (20 atoms, 36 k-points): 14 s on 4 vCPUs (Intel Xeon).", "Our DFT code, HSE06 single point with band energies (20 atoms, 24 k-points, bands at 3 k-points): 67 s on 16 vCPUs (Intel Xeon).", "Our DFT code, r²SCAN single point with band energies (20 atoms, 72 k-points, bands at 4 k-points): 19 s on 4 vCPUs (Intel Xeon).", "Our DFT code, r²SCAN DFPT Γ-point phonons, permittivity and Born charges with their ground state (20 atoms, 36 k-points, further k-points of its own for the field's response): 41 s on 16 vCPUs (AMD EPYC).", "pydefect, finite-size charge corrections, 22 runs: 2 to 3 s each on 4 vCPUs (AMD EPYC), summing to 57 s.", "Its runs, timed or not, include those on the perfect crystal, and the semilocal search for the defect's structures."]}}